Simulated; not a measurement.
{"formula": "Na2Ba(SeO3)2", "space_group": "P-1", "property": "effective masses", "method": {"name": "r²SCAN without spin–orbit coupling or phonons, as the bare bands' conductivity masses, averaged over each edge's carriers at 300 K", "program": "Our DFT code and BoltzTraP2 26.3.1", "known_error": "We have no test on bands as narrow as its holes', whose masses depend strongly on the functional, and whose real carriers often hop as small polarons, while in our tests the electrons' masses of 12 semiconductors were 8% off HSE06's."}, "notes": ["A carrier's mass is the harmonic mean over directions.", "The distance to the next band is the least at one k-point, among the states within 0.1 eV of the edge.", "Coordinates of k are in the reciprocal axes of the conventional cell.", "The remaining notes are on the crystal's structure and ground state.", "The gap in r²SCAN is typically 20 to 30% too narrow, by our tests."], "values": {"electron_mass_mₑ": 1.5, "electron_masses_by_direction_mₑ": {"at 4° from a": 1.0, "at 3° from the normal to the ac plane": 1.5, "at 4° from the normal to the ab plane": 3.5}, "electron_density_of_states_mass_mₑ": 2.8, "effective_density_of_conduction_states_at_300_K_per_cm3": 1.2e+20, "conduction_bottom_at": "zone-boundary point k = (0.5, 0.5, 0)", "distance_to_the_next_conduction_band_eV": 0.01, "hole_mass_mₑ": 4.9, "hole_masses_by_direction_mₑ": {"at 27° from the normal to the ac plane": 3.9, "at 10° from a": 4.8, "at 10° from [1−1−1]": 6.9}, "hole_density_of_states_mass_mₑ": 7.0, "effective_density_of_valence_states_at_300_K_per_cm3": 4.6e+20, "valence_top_at": "near k = (0.44, 0.12, 0.66)", "distance_to_the_next_valence_band_eV": 0.05}, "structure": {"cell": {"a": 4.728, "b": 5.805, "c": 7.69, "alpha": 79.73, "beta": 73.66, "gamma": 67.41}, "sites": [["Na", "2i", 0.4918, 0.6865, 0.3239], ["Ba", "1a", 0, 0, 0], ["Se", "2i", 0.161, 0.2911, 0.3379], ["O", "2i", 0.1169, 0.5772, 0.221], ["O", "2i", 0.1995, 0.7271, 0.6342], ["O", "2i", 0.3847, 0.0839, 0.1774]], "relaxed_in": "r²SCAN", "starting_structure": "a calculated one from the Alexandria database"}, "ground_state": {"method": "r²SCAN", "program": "our DFT code", "energy_above_hull_meV_per_atom": 65, "magnetic_order": "none"}, "repeats": [{"of": "a calculation of effective masses", "report": ["Carrier masses, on the structure that our DFT code relaxed, by BoltzTraP2 on VASP's bands in r²SCAN without spin–orbit coupling, whose gap is 4.75 eV. They are averaged over the carriers in all of a band edge's valleys at 300 K, with one relaxation time. Below, k is in the reciprocal axes of the conventional cell.", "Electrons, whose edge lies at the zone-boundary point k = (0.5, 0.5, 0): 1.04 mₑ at 4° from a, 1.48 at 4° from the normal to the ac plane and 3.56 at 4° from the normal to the ab plane, with a harmonic mean of 1.56. Their density-of-states mass, with all bands and valleys, is 2.95 mₑ. At the edge's own wavevector, the next band lies 0.08 eV higher. Among the states within 0.1 eV of the edge, that vertical distance falls to about 0.01 eV.", "Holes, whose edge lies at a point near k = (0.44, 0.12, 0.66): 3.87 mₑ at 27° from the normal to the ac plane, 4.79 at 9° from a and 6.87 at 9° from [1−1−1], with a harmonic mean of 4.89. Their density-of-states mass, with all bands and valleys, is 6.91 mₑ. At the edge's own wavevector, the next band lies 0.26 eV lower. Among the states within 0.1 eV of the edge, that vertical distance falls to about 0.05 eV.", "Each run chooses its own uniform k-mesh, which here has 315 points, so part of any difference from another run may be the mesh's."], "run_times": {"this_calculation": ["BoltzTraP2, band interpolation and Boltzmann transport (11 atoms, 4 bands, 673 irreducible k-points): 17 s on 4 vCPUs (AMD EPYC)."]}}], "run_times": {"this_property": ["Our DFT code, r²SCAN single point with band energies, 5 runs (11 atoms, 60 k-points): from 6 s (bands at 158 k-points) to 21 s (bands at 320 k-points) on 16 vCPUs (Intel Xeon), summing to 49 s.", "Our DFT code, r²SCAN single point with band energies (11 atoms, 60 k-points, bands at 1 k-point): 6 s on 4 vCPUs (Intel Xeon).", "BoltzTraP2, band interpolation and Boltzmann transport (11 atoms, 4 bands, 680 irreducible k-points): 18 s on 4 vCPUs (AMD EPYC).", "Together these used 15 vCPU-minutes."]}}